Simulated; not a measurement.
{"formula": "ZrMnCuSi2", "space_group": "I-4m2", "property": "altermagnetism and spin splitting", "method": {"name": "r²SCAN", "program": "dft", "known_error": "Its classing of a given order agreed with a second analysis for all 137 antiferromagnets in our tests, so it is as sure as the calculated order and structure."}, "notes": ["In the calculated order, spins are opposed in half of the Mn–Mn pairs at 3.74 Å and in all at 5.29 Å. The real crystal's pattern can be another.", "The remaining notes are on the crystal's structure and ground state.", "r²SCAN can give a metal moments that are too large, or that the real one lacks, and can choose the wrong order."], "caution": "The crystal's structure or ground state is in some doubt; see the notes after the results.", "values": {"is_altermagnet": false, "largest_spin_moment_within_a_sphere_μB": 2.76}, "structure": {"cell": {"a": 3.742, "c": 10.454}, "sites": [["Zr", "2a", 0, 0, 0], ["Mn", "2c", 0, 0.5, 0.25], ["Cu", "2d", 0, 0.5, 0.75], ["Si", "4e", 0, 0, 0.3898]], "relaxed_in": "r²SCAN", "starting_structure": "a calculated one from the Open Quantum Materials Database"}, "ground_state": {"method": "r²SCAN", "program": "dft", "energy_above_hull_meV_per_atom": 52, "magnetic_order": "antiferromagnetic"}, "notes_on_the_results": {"notes": ["It isn't an altermagnet, since a translation takes one spin's atoms to the other's, which makes the two spins' bands the same at every k-point. None of the orders that were searched is one.", "The remaining notes are on the crystal's structure and ground state.", "In its magnetic order, a distortion strains the crystal by up to 0.6% and shifts atoms by up to 0.02 Å, which is averaged out in the structure that is given."]}}